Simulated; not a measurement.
{"material": "amorphous SiO₂/largely crystalline HfO₂ with an oxide layer of 75% Sc and 25% Bi", "family": "dipole layers between amorphous silica and largely crystalline hafnia", "design": {"dopant": "Bi", "codopant": "Sc", "share": 75}, "added_cations_1e14_per_cm2": {"Bi": 1.81, "Sc": 5.44}, "method": "Learned potentials made this structure. NEP89 quenched the two films, and PET-MAD relaxed them, and then, with every mass set to 25 u, melted the middle of the stack at 5000 K, held it at 3200 K for 4.5 ps, cooled it to 1400 K in 9 ps and then to 100 K, and relaxed it. r²SCAN at 500 eV (PAW, Γ point, dipole correction) then relaxed it for up to 12 steps, towards 0.12 eV/Å. Atoms tagged 0 stayed where the potentials put them, and those tagged 2 moved as one body. The undoped stacks' and crystalline oxides' values were calculated beforehand in the DFT code, with the same PAW files. A threshold shift is the vacuum step of a blank, which is the same stack with a layer of HfO₂, less this stack's.", "check_against_measurements": "This method missed its check: for six elements, differences between mean shifts were 0.32 V off, where 0.25 was allowed and predicting no change gives 0.44. That supports a large change's direction, and not its size. The other quantities are unchecked. No measured shift was compared for Bi. Measured with Sc alone, in other stacks: −0.05 V for a whole film of its oxide, with fixed charge taken out (Adachi et al., ECS Transactions 11(4), 157, 2007).", "limits": "There is no silicon channel, gate metal or fixed charge, and the layer was put at the interface by hand. The potentials have no explicit long-range electrostatics. PET-MAD's energies favour large dipoles more than r²SCAN's do, so it probably exaggerates differences between layers. The slab's free faces can set its gap. The melt's height is fixed by an assumed volume for each oxide, which the added thickness mostly repeats.", "note": "This is one small glass. Its step scatters from glass to glass by 0.6 to 1.2 V, depending on the layer, so only the mean of many is a prediction. A state's shares are as the DFT code divides it among the atoms, and another division would give other shares.", "zero_of_the_shifts": "The blank only adds HfO₂ to HfO₂, which should shift nothing, yet its vacuum step lies 0.26 ± 0.05 V from that of the stack with no layer, for an unknown cause. So the zero of these shifts is unsure by about that much, and those from the blank were mostly more negative than the measured ones.", "threshold_shift_of_all_cells_V": {"mean": -0.292, "standard_error": 0.066, "cells": 126, "mean_from_the_stack_with_no_layer": -0.022}, "r2SCAN": {"vacuum_step_hafnia_less_silica_eV": -0.717, "slab_gap_eV": 3.814, "highest_filled_state_shares": {"O": 0.96, "Si": 0.0, "Hf": 0.04, "Bi": 0.0, "Sc": 0.0}, "lowest_empty_state_shares": {"O": 0.4, "Si": 0.0, "Hf": 0.08, "Bi": 0.32, "Sc": 0.2}, "threshold_shift_V": -0.299, "largest_force_left_eV_per_angstrom": 0.077, "dopants": {"Bi": {"effective_coordination_number": 3.94, "oxygen_bond_angstrom": 2.207, "share_of_its_oxygens_on_Si": 0.5, "share_of_its_oxygens_on_Hf": 0.5}, "Sc": {"effective_coordination_number": 4.98, "oxygen_bond_angstrom": 2.086, "share_of_its_oxygens_on_Si": 0.35, "share_of_its_oxygens_on_Hf": 0.65}}, "Si_O_Si_bridges": 41, "oxygens_on_one_Si": 14, "O_O_bonds": 0}, "structure_from_the_learned_potentials": {"cell_angstrom": [10.5, 10.5, 29.0], "elements": "O Si O O O Si Si Si Si O O Si O O O O Si O O O O O O Si O Si O O O O O Si O O O O Si O O Si O O Si O Si Si O O O Si Si Si Si O Si Si O Si O O O Si Si O O O O O O O O O O Hf O O O Hf Hf Hf O O O Hf O O O O Hf Hf Hf Hf O Hf Hf O O O O O Hf Hf O O O Hf Hf Hf O O O O O O O Hf O O O O O O O Hf O O Hf Hf Hf O O Hf O O O O Hf O O O O O O Hf Bi O O O O Sc O O O O O O Sc Sc Bi O Sc O Sc Sc", "tags": "10011101111111000001100011010111011110101011100001010001110100000111000122221112212121111111212211222121222122221112111221121212211122112211221211111111111111111111", "positions_angstrom": [[4.926, 9.851, 12.319], [4.524, 10.298, 5.863], [1.972, 4.996, 6.409], [3.27, 0.086, 9.794], [2.053, 3.82, 10.803], [5.827, 3.13, 11.612], [3.104, 3.962, 6.979], [0.942, 5.723, 15.734], [5.814, 8.967, 11.293], [1.027, 8.38, 10.31], [7.968, 6.715, 12.689], [1.366, 8.334, 11.912], [2.796, 1.592, 12.063], [7.05, 3.028, 10.523], [4.598, 0.019, 7.501], [3.506, 0.895, 5.2], [0.924, 6.164, 6.874], [7.426, 4.479, 6.256], [9.435, 8.549, 8.573], [10.077, 5.068, 15.129], [7.375, 9.158, 11.478], [1.912, 10.171, 6.804], [0.801, 6.593, 8.443], [9.848, 1.529, 6.207], [0.103, 8.05, 12.832], [8.547, 6.014, 11.362], [3.828, 8.836, 5.639], [9.52, 2.465, 10.868], [4.62, 3.964, 6.312], [2.951, 3.821, 13.376], [3.85, 5.768, 10.646], [10.451, 7.595, 9.395], [3.237, 8.404, 8.157], [5.666, 1.923, 12.686], [6.22, 4.28, 12.706], [4.384, 6.001, 13.435], [2.281, 0.401, 11.018], [7.57, 10.186, 7.456], [9.465, 4.812, 11.906], [2.565, 8.672, 6.683], [0.867, 0.797, 10.368], [9.697, 3.078, 6.614], [9.583, 3.28, 12.241], [5.383, 7.448, 11.799], [3.988, 6.634, 11.979], [2.15, 1.126, 6.082], [9.974, 0.565, 7.52], [9.91, 5.659, 6.49], [6.497, 2.114, 6.843], [3.429, 4.341, 10.054], [7.138, 0.727, 6.272], [9.829, 0.882, 10.893], [8.919, 4.444, 6.962], [8.658, 4.427, 8.58], [4.135, 9.626, 8.786], [7.318, 4.27, 9.494], [5.342, 9.093, 9.723], [2.105, 3.08, 12.262], [6.092, 4.233, 8.458], [2.079, 9.77, 12.146], [2.488, 2.455, 6.978], [8.942, 10.105, 8.338], [6.124, 3.7, 6.915], [1.508, 7.546, 6.2], [8.492, 1.073, 5.428], [7.294, 5.578, 10.436], [8.835, 0.218, 9.821], [9.515, 6.863, 10.45], [3.309, 4.565, 8.444], [6.03, 0.002, 5.327], [0.724, 1.404, 5.35], [4.531, 3.304, 10.645], [3.541, 2.806, 21.982], [5.291, 3.922, 22.264], [0.044, 5.332, 21.782], [5.284, 5.293, 23.733], [3.236, 9.823, 15.004], [7.139, 9.485, 19.245], [6.45, 6.097, 13.852], [7.044, 1.339, 23.373], [7.042, 0.082, 21.791], [8.927, 9.623, 20.083], [1.79, 0.043, 23.745], [6.907, 5.494, 19.673], [7.038, 8.056, 21.974], [5.257, 9.229, 20.055], [2.533, 8.574, 17.356], [0.679, 1.808, 19.005], [0.801, 7.838, 18.418], [3.866, 8.209, 19.012], [10.386, 4.875, 19.638], [3.532, 5.016, 19.635], [3.529, 5.333, 21.782], [8.723, 4.286, 16.398], [8.795, 3.921, 22.267], [8.788, 5.296, 23.734], [1.726, 4.175, 20.143], [10.243, 4.077, 17.764], [8.796, 0.043, 23.743], [5.292, 0.044, 23.747], [5.289, 9.174, 22.274], [6.518, 7.2, 17.002], [3.538, 0.082, 21.79], [4.971, 8.457, 17.321], [0.044, 2.806, 21.984], [3.535, 6.584, 23.367], [1.792, 3.923, 22.27], [0.229, 0.088, 19.669], [0.043, 0.084, 21.786], [0.037, 8.058, 21.977], [5.295, 2.486, 23.793], [1.784, 7.736, 23.797], [0.239, 9.714, 17.834], [3.408, 3.761, 18.082], [5.379, 4.164, 20.096], [3.542, 1.337, 23.373], [7.241, 4.707, 15.016], [10.012, 6.732, 19.401], [3.051, 1.231, 17.358], [1.794, 2.486, 23.8], [5.289, 7.734, 23.795], [6.061, 0.783, 15.114], [7.213, 7.397, 19.093], [7.036, 6.586, 23.363], [8.57, 4.268, 20.121], [7.034, 5.332, 21.778], [3.584, 4.8, 14.999], [8.789, 9.174, 22.27], [0.043, 1.335, 23.374], [8.266, 2.362, 15.975], [6.995, 0.742, 18.245], [7.543, 0.324, 16.349], [7.045, 2.807, 21.98], [8.785, 7.736, 23.794], [9.712, 0.342, 12.433], [1.737, 9.223, 19.99], [1.787, 9.174, 22.27], [3.537, 8.057, 21.983], [2.405, 6.709, 19.198], [2.202, 6.531, 15.013], [1.788, 5.294, 23.744], [8.792, 2.487, 23.8], [7.572, 8.99, 17.237], [0.037, 6.588, 23.367], [4.83, 2.325, 17.476], [4.924, 6.45, 19.066], [9.079, 10.411, 15.129], [6.987, 7.563, 15.08], [0.418, 6.746, 16.845], [3.583, 7.975, 15.752], [0.579, 2.892, 12.876], [1.889, 4.403, 16.096], [4.868, 6.218, 15.892], [4.799, 3.222, 15.478], [8.609, 2.734, 13.408], [2.566, 7.304, 12.221], [1.484, 2.793, 17.482], [1.886, 10.434, 16.479], [8.689, 8.954, 13.216], [0.857, 1.584, 15.862], [9.936, 1.502, 14.466], [7.376, 5.263, 17.635], [6.675, 2.823, 14.316], [4.442, 0.512, 13.692]]}, "structure_after_r2SCAN": {"cell_angstrom": [10.5, 10.5, 29.0], "elements": "O Si O O O Si Si Si Si O O Si O O O O Si O O O O O O Si O Si O O O O O Si O O O O Si O O Si O O Si O Si Si O O O Si Si Si Si O Si Si O Si O O O Si Si O O O O O O O O O O Hf O O O Hf Hf Hf O O O Hf O O O O Hf Hf Hf Hf O Hf Hf O O O O O Hf Hf O O O Hf Hf Hf O O O O O O O Hf O O O O O O O Hf O O Hf Hf Hf O O Hf O O O O Hf O O O O O O Hf Bi O O O O Sc O O O O O O Sc Sc Bi O Sc O Sc Sc", "tags": "10011101111111000001100011010111011110101011100001010001110100000111000122221112212121111111212211222121222122221112111221121212211122112211221211111111111111111111", "positions_angstrom": [[4.88, 9.938, 12.278], [4.524, 10.298, 5.863], [1.972, 4.996, 6.409], [3.28, 0.12, 9.765], [2.081, 3.971, 10.845], [5.83, 3.223, 11.574], [3.104, 3.962, 6.979], [0.857, 5.977, 15.553], [5.807, 9.043, 11.309], [1.034, 8.45, 10.265], [7.964, 6.794, 12.644], [1.367, 8.411, 11.868], [2.784, 1.674, 11.994], [7.075, 3.097, 10.522], [4.598, 0.019, 7.501], [3.506, 0.895, 5.2], [0.924, 6.164, 6.874], [7.426, 4.479, 6.256], [9.435, 8.549, 8.573], [9.981, 5.332, 14.962], [7.359, 9.258, 11.507], [1.912, 10.171, 6.804], [0.801, 6.593, 8.443], [9.848, 1.529, 6.207], [0.132, 8.12, 12.815], [8.531, 6.088, 11.324], [3.828, 8.836, 5.639], [9.538, 2.519, 10.777], [4.62, 3.964, 6.312], [2.932, 3.798, 13.449], [3.929, 5.858, 10.562], [10.471, 7.622, 9.384], [3.237, 8.404, 8.157], [5.667, 2.031, 12.65], [6.202, 4.402, 12.628], [4.31, 5.985, 13.345], [2.278, 0.465, 10.971], [7.57, 10.186, 7.456], [9.453, 4.874, 11.814], [2.565, 8.672, 6.683], [0.87, 0.846, 10.303], [9.697, 3.078, 6.614], [9.567, 3.346, 12.142], [5.395, 7.521, 11.869], [3.987, 6.692, 11.921], [2.15, 1.126, 6.082], [9.974, 0.565, 7.52], [9.91, 5.659, 6.49], [6.497, 2.114, 6.843], [3.448, 4.418, 10.047], [7.138, 0.727, 6.272], [9.838, 0.934, 10.844], [8.919, 4.444, 6.962], [8.658, 4.427, 8.58], [4.135, 9.626, 8.786], [7.319, 4.325, 9.483], [5.33, 9.086, 9.734], [2.105, 3.157, 12.266], [6.092, 4.233, 8.458], [2.06, 9.851, 12.109], [2.488, 2.455, 6.978], [8.942, 10.105, 8.338], [6.124, 3.7, 6.915], [1.508, 7.546, 6.2], [8.492, 1.073, 5.428], [7.288, 5.669, 10.371], [8.83, 0.231, 9.811], [9.532, 6.936, 10.455], [3.309, 4.565, 8.444], [6.03, 0.002, 5.327], [0.724, 1.404, 5.35], [4.536, 3.361, 10.61], [3.426, 3.095, 21.804], [5.177, 4.211, 22.086], [-0.07, 5.621, 21.604], [5.17, 5.582, 23.554], [3.196, 10.067, 14.913], [7.032, 9.724, 19.121], [6.372, 6.258, 13.75], [6.929, 1.628, 23.195], [6.927, 0.372, 21.613], [8.834, 9.864, 19.916], [1.676, 0.332, 23.567], [6.803, 5.74, 19.506], [6.924, 8.345, 21.796], [5.135, 9.497, 19.894], [2.436, 8.813, 17.196], [0.531, 2.086, 18.855], [0.688, 8.1, 18.243], [3.753, 8.477, 18.856], [10.281, 5.128, 19.478], [3.414, 5.301, 19.462], [3.415, 5.622, 21.604], [8.666, 4.527, 16.257], [8.68, 4.21, 22.088], [8.673, 5.585, 23.555], [1.63, 4.429, 19.959], [10.176, 4.342, 17.611], [8.682, 0.332, 23.565], [5.177, 0.333, 23.568], [5.174, 9.463, 22.095], [6.436, 7.446, 16.878], [3.424, 0.371, 21.611], [4.88, 8.708, 17.169], [-0.071, 3.095, 21.806], [3.42, 6.873, 23.189], [1.677, 4.212, 22.092], [0.119, 0.354, 19.499], [-0.072, 0.373, 21.607], [-0.077, 8.347, 21.799], [5.18, 2.775, 23.615], [1.669, 8.025, 23.619], [0.156, 9.993, 17.663], [3.332, 4.092, 17.858], [5.256, 4.42, 19.913], [3.428, 1.626, 23.195], [7.186, 4.88, 14.899], [9.901, 6.973, 19.192], [2.992, 1.487, 17.302], [1.68, 2.775, 23.622], [5.175, 8.023, 23.617], [6.024, 0.963, 15.046], [7.099, 7.645, 18.971], [6.922, 6.876, 23.184], [8.462, 4.527, 19.954], [6.92, 5.621, 21.6], [3.527, 4.946, 14.996], [8.675, 9.463, 22.091], [-0.071, 1.624, 23.195], [8.237, 2.575, 15.876], [6.926, 0.979, 18.135], [7.516, 0.549, 16.261], [6.931, 3.096, 21.801], [8.67, 8.025, 23.616], [9.723, 0.424, 12.388], [1.634, 9.494, 19.818], [1.673, 9.463, 22.092], [3.422, 8.346, 21.805], [2.288, 6.979, 19.034], [2.165, 6.73, 14.862], [1.674, 5.583, 23.566], [8.678, 2.776, 23.622], [7.495, 9.216, 17.116], [-0.077, 6.877, 23.189], [4.776, 2.581, 17.481], [4.818, 6.722, 18.914], [9.048, 10.573, 15.056], [6.934, 7.749, 14.948], [0.343, 7.034, 16.64], [3.507, 8.196, 15.616], [0.555, 2.976, 12.806], [1.753, 4.637, 15.958], [4.803, 6.447, 15.767], [4.828, 3.43, 15.477], [8.571, 2.832, 13.3], [2.583, 7.389, 12.111], [1.406, 3.046, 17.358], [1.851, 10.688, 16.374], [8.71, 9.028, 13.217], [0.815, 1.821, 15.764], [9.905, 1.651, 14.375], [7.316, 5.516, 17.484], [6.649, 2.991, 14.259], [4.437, 0.666, 13.628]]}, "run_times": ["melt and quench of 2 cells with the learned potential PET-MAD, 64 runs (164 atoms): 3,296 to 5,388 s each on 4 vCPUs (AMD EPYC).", "r²SCAN relaxation, 126 runs (164 atoms): 92 to 1,962 s each on 16 vCPUs (AMD EPYC, Intel Xeon).", "HSE06 single point, 4 runs (164 atoms): 405 to 858 s each on 16 vCPUs (AMD EPYC, Intel Xeon)."]}